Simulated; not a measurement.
{"formula": "Nb3Te0.25Ga0.75", "space_group": "Pm-3n", "property": "random alloy", "of": {"alloy": "Nb3Te1-xGax", "x": 0.75}, "method": {"name": "r²SCAN on a special quasirandom cell of 64 atoms, at 0 K and without the entropy of mixing", "program": "The DFT code, and icet 4.0 for the arrangement", "known_error": "We have no test on such alloys, and in our tests on eight alloys of two metals, the mixing energy missed the measured or fitted one by 17 meV per atom on average, and by 48 in Cu–Au."}, "notes": ["Neither end member was found to have moments, and the cell was calculated without spin.", "The cell holds only 4 Te atoms, so it is a rough stand-in for a random alloy.", "The distances are means over each shared site's 12 nearest atoms.", "The formation energy is relative to bcc Nb, α-Ga and trigonal Te."], "values": {"mixing_energy_meV_per_atom": -6.3, "interaction_parameter_eV_per_shared_site": -0.134, "formation_energy_eV_per_atom": -0.241, "density_g_per_cm3": 8.6, "volume_Å3_per_atom": 17.51, "volume_above_vegards_law_percent": 0.2, "mean_nearest_neighbour_distances_Å": {"Nb–Te": 2.95, "Nb–Ga": 2.89}}, "structure": {"cell": {"a": 5.194}, "sites": [["Nb", "6c", 0.25, 0, 0.5], [{"Te": 0.25, "Ga": 0.75}, "2a", 0, 0, 0]], "relaxed_in": "r²SCAN", "starting_structure": "one between the relaxed Nb3Te and Nb3Ga, both begun in the structure of Nb3Te, which is a measured one from the Crystallography Open Database"}, "ground_state": {"method": "r²SCAN", "program": "dft", "energy_above_hull_meV_per_atom": 34}, "notes_on_the_results": {"notes": ["Among measured and predicted phases the hull is of Nb3Ga2 (P4/mbm), Nb and Nb5Te4 (I4/m), and lies 40 meV per atom below the end members in this structure, from which the mixing energy is taken.", "The mixing energy takes the end members on the cell's own k-points, and would be −6.6 meV per atom with them on their usual meshes. In our tests on small cells of metals, the k-points left errors of up to 4 meV per atom in the mixing energy.", "The structure is the supercell's average, in Nb3Te's symmetry, and the atoms lie up to 0.11 Å from its sites. A learned potential took the relaxation's first steps, and DFT finished it."]}, "run_times": {"this_property": ["The learned potential PET-MAD, first guess at the structure, which DFT may not use, 2 runs (8 atoms): 10 to 11 s each on 4 vCPUs (Intel Xeon).", "r²SCAN single point, 5 runs (8 atoms): from 5 s (686 k-points) to 8 s (256 k-points, spin-polarised, light settings) on 4 vCPUs (AMD EPYC), summing to 32 s.", "r²SCAN relaxation (8 atoms, 256 k-points, 4 steps): 5 s on 4 vCPUs (AMD EPYC).", "r²SCAN single point with band energies (8 atoms, 500 k-points, bands at 78 k-points): 9 s on 4 vCPUs (AMD EPYC).", "r²SCAN single point with density of states (8 atoms, 128 k-points, 1,024-point k-mesh for the density of states): 9 s on 4 vCPUs (AMD EPYC).", "r²SCAN+SOC single point with density of states (8 atoms, 128 k-points, 1,024-point k-mesh for the density of states): 8 s on 16 vCPUs (AMD EPYC).", "r²SCAN single point, 11 runs: from 6 s (8 atoms, 256 k-points, light settings) to 28 s (8 atoms, 800 k-points) on 4 vCPUs (AMD EPYC), summing to 2.6 min.", "r²SCAN single point, 3 runs: from 9 s (16 atoms, 128 k-points, spin-polarised, light settings) to 4.3 min (64 atoms, 100 k-points) on 16 vCPUs (AMD EPYC), summing to 4.7 min.", "r²SCAN relaxation (8 atoms, 7×7×7 k-mesh, 4 steps): 10 s on 4 vCPUs (AMD EPYC).", "r²SCAN relaxation (64 atoms, 45 k-points, 5 steps): 4.2 min on 16 vCPUs (AMD EPYC).", "r²SCAN single point with band energies, 2 runs (8 atoms, 500 k-points, bands at 78 k-points): 9 to 14 s each on 4 vCPUs (AMD EPYC).", "The learned potential PET-MAD, relaxations of the shaken end members, with the choice of their supercell (64 atoms): 32 s on 4 vCPUs (Intel Xeon).", "icet and the learned potential PET-MAD, search for a special quasirandom structure, and its relaxation to start DFT from (64 atoms): 30 s on 4 vCPUs (Intel Xeon).", "r²SCAN relaxation, unconverged (64 atoms, 45 k-points, 6 steps): 6.3 min on 16 vCPUs (AMD EPYC).", "Together these used 4.4 vCPU-hours.", "Of these, the runs added for a random alloy's supercell (methods run: a learned potential, r²SCAN) used 4.4 vCPU-hours.", "A calculation may also rest on runs that weren't added for it.", "Its runs, timed or not, include those on its pure end members."]}}